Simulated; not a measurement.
{"formula": "Ag2ZnGeS4", "space_group": "Pmn2_1", "property": "Seebeck coefficient against doping and temperature", "of": {"carriers": "holes"}, "method": {"name": "Boltzmann equation at a constant relaxation time, on HSE06's bands with spin–orbit coupling, as our own script fitted them to its levels and r²SCAN's", "program": "The DFT code and BoltzTraP2 26.3.1", "known_error": "In our only tests with gaps over 1 eV in r²SCAN, on three oxides and TiCoSb, whose gaps reach 2.2 eV, it fell short of all 14 measured coefficients, typically by a third."}, "notes": ["BoltzTraP2 interpolated the bands from 116 k-points that symmetry leaves distinct, and misses further points near the edges by about 1 meV.", "Each mass is that of one parabolic band with as many holes and the same conductivity or Seebeck coefficient.", "The values without an axis are for grains of all orientations side by side.", "While one sign of carrier conducts, the coefficient depends on how the relaxation time changes with energy, and not on its length. The second set of values has scattering in proportion to the density of states, which in doped crystals missed measurements by more, nearly always falling short, and sometimes had the wrong sign.", "Doping only moves the Fermi level in the static crystal's bands, which is crude at 10²¹ per cm³. Phonon drag and polarons are left out, and whether the crystal can be so doped or so heated isn't calculated.", "The remaining notes are on the crystal's structure and ground state.", "r²SCAN puts Cu's and Ag's filled d levels too high, so such a compound's gap is typically 0.6 to 1.1 eV too narrow, and can close."], "caution": "The crystal's structure or ground state is in some doubt; see the notes after the results.", "values": {"net_doping_per_cm3": [1e+18, 1e+19, 1e+20, 1e+21], "seebeck_coefficient_microvolt_per_K": {"300 K": [516, 321, 148, 60], "600 K": [635, 438, 250, 108], "900 K": [704, 506, 313, 143]}, "seebeck_coefficient_with_scattering_by_density_of_states_microvolt_per_K": {"300 K": [451, 256, 88, 14], "600 K": [549, 352, 164, 39], "900 K": [614, 417, 224, 70]}, "seebeck_coefficient_by_axis_microvolt_per_K": {"a": {"300 K": [511, 316, 144, 63], "600 K": [632, 435, 248, 110], "900 K": [703, 505, 312, 142]}, "b": {"300 K": [535, 339, 162, 62], "600 K": [648, 450, 260, 109], "900 K": [715, 517, 322, 150]}, "c": {"300 K": [530, 335, 160, 48], "600 K": [638, 441, 250, 93], "900 K": [702, 504, 309, 139]}}, "conductivity_over_relaxation_time_1e18_per_ohm_m_s": {"300 K": [0.032, 0.32, 2.9, 21], "600 K": [0.026, 0.26, 2.4, 19], "900 K": [0.021, 0.21, 2.0, 17]}, "conductivity_over_relaxation_time_by_axis_1e18_per_ohm_m_s": {"a": {"300 K": [0.074, 0.73, 6.4, 44], "600 K": [0.057, 0.56, 5.3, 41], "900 K": [0.046, 0.46, 4.5, 37]}, "b": {"300 K": [0.011, 0.11, 1.1, 8.7], "600 K": [0.0099, 0.098, 0.96, 8.0], "900 K": [0.0085, 0.085, 0.84, 7.2]}, "c": {"300 K": [0.012, 0.12, 1.2, 9.1], "600 K": [0.011, 0.11, 1.0, 7.8], "900 K": [0.0088, 0.088, 0.86, 6.9]}}, "fermi_level_below_the_valence_band_top_eV": {"300 K": [-0.09, -0.03, 0.05, 0.2], "600 K": [-0.25, -0.13, 0.0, 0.18], "900 K": [-0.44, -0.26, -0.07, 0.15]}, "conductivity_mass_in_electron_masses": {"300 K": [0.87, 0.88, 0.97, 1.4], "600 K": [1.1, 1.1, 1.2, 1.5], "900 K": [1.3, 1.3, 1.4, 1.7]}, "seebeck_mass_in_electron_masses": {"300 K": [1.2, 1.2, 1.3, 2.0], "600 K": [1.5, 1.5, 1.6, 2.0], "900 K": [1.7, 1.7, 1.7, 1.9]}, "highest_power_factor_over_relaxation_time_1e10_W_per_m_K2_s": {"300 K": 7.9, "600 K": 23, "900 K": 35}, "doping_at_that_power_factor_per_cm3": {"300 K": 7e+20, "600 K": 7e+20, "900 K": 8e+20}, "seebeck_coefficient_at_that_power_factor_microvolt_per_K": {"300 K": 72, "600 K": 128, "900 K": 156}, "with_a_coefficient_of_at_least_100_microvolt_per_K": {"highest_power_factor_over_relaxation_time_1e10_W_per_m_K2_s": {"300 K": 6.9}, "doping_at_that_power_factor_per_cm3": {"300 K": 3e+20}, "seebeck_coefficient_at_that_power_factor_microvolt_per_K": {"300 K": 101}}, "gap_of_these_bands_eV": 1.89}, "structure": {"cell": {"a": 7.454, "b": 7.086, "c": 6.503}, "sites": [["Ag", "4b", 0.242, 0.1668, 0], ["Zn", "2a", 0, 0.3572, 0.4791], ["Ge", "2a", 0, 0.6607, 0.9846], ["S", "2a", 0, 0.3774, 0.8408], ["S", "2a", 0, 0.6516, 0.3269], ["S", "4b", 0.2446, 0.823, 0.8866]], "relaxed_in": "r²SCAN", "starting_structure": "a calculated one from the Alexandria database"}, "ground_state": {"method": "r²SCAN", "program": "dft", "energy_above_hull_meV_per_atom": 13, "magnetic_order": "none"}, "notes_on_the_results": {"notes": ["The bands are r²SCAN's, corrected by a fit to HSE06's own levels at 38 k-points. Near the edges the fit misses a point that is left out of it by about 2 meV, on average.", "The bands have a gap of 1.89 eV, against a gap of 1.19 eV in r²SCAN with spin–orbit coupling.", "Within 0.3 eV of their top, the valence bands have maxima at Γ (one valley) and at Γ (one valley, 0.12 eV lower).", "The highest power factor is sought among the dopings of 10¹⁷ to 10²¹ per cm³ that give the coefficient the carriers' own sign, and leave the Fermi level within 0.5 eV of the gap. At 300 K its coefficient is under 100 μV/K in size, so the carriers' own conduction of heat would leave a poor thermoelectric.", "The remaining notes are on the crystal's structure and ground state.", "The crystal lies 13 meV per atom above another structure of this formula, one from the Materials Project in space group I-4."]}, "run_times": {"this_property": ["r²SCAN+SOC single point with band energies, 4 runs (16 atoms, 36 k-points): from 20 s (bands at 8 k-points) to 74 s (bands at 78 k-points) on 16 vCPUs (AMD EPYC), summing to 2.7 min.", "Gaussian-process model of a hybrid's correction to the bands, 3 runs: 1 to 2 s each on 4 vCPUs (Intel Xeon), summing to 4 s.", "HSE06+SOC single point with band energies, 5 runs (16 atoms, 3×3×3 k-mesh, bands at 6 k-points, light settings): 2.1 to 2.4 min each on 32 vCPUs (AMD EPYC), summing to 11 min.", "BoltzTraP2, band interpolation and Boltzmann transport (16 atoms, 16 bands, 116 irreducible k-points): 4 s on 4 vCPUs (Intel Xeon).", "BoltzTraP2, band interpolation and search for valleys (16 atoms, 16 bands, 116 irreducible k-points): 2 s on 4 vCPUs (Intel Xeon).", "Together these used 6.8 vCPU-hours."]}}